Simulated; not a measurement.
{"formula": "SrSb2F10", "space_group": "Cc", "property": "refractive index and optical absorption", "method": {"name": "r²SCAN+rVV10 by independent particles, moved to HSE06's gap, without excitons, local fields, phonons or spin–orbit coupling", "program": "dft", "known_error": "In our tests on 54 crystals with direct gaps over 1.2 eV, it missed the refractive index measured below the gap by 3% on average, while Abbe numbers were about a quarter too high, and absorption near the edge was often only half the measured."}, "notes": ["Local fields would lower the index and the absorption most for light polarised perpendicular to its layers. In our tests on four layered semiconductors, that index less the one within the layers was 0.2 to 0.6 too high, so a large birefringence may be half the real one, and a small one many times too small or of the wrong sign. If p, d or f levels of Sb form a band edge, spin–orbit coupling mixes them, which can brighten a weak or forbidden transition, though not one that parity forbids.", "The onsets rest on HSE06's gap, which is too narrow in such halides, and leave out excitons, which lower a real edge and so take back part of that error. In our tests on five, that gap lay from 1.5 eV under the measured edge of absorption to 0.3 above it.", "Coordinates of k are in the reciprocal axes of the conventional cell.", "The remaining notes are on the crystal's structure and ground state.", "The gap of a halide in r²SCAN+rVV10 is typically 25 to 35% too narrow, by our tests."], "structure": {"cell": {"a": 17.475, "b": 4.732, "c": 10.019, "beta": 113.79}, "sites": [["Sr", "4a", 0, 0.0448, 0], ["Sb", "4a", 0.137, 0.4551, 0.3158], ["Sb", "4a", 0.3323, 0.0087, 0.6672], ["F", "4a", 0.0417, 0.4491, 0.6251], ["F", "4a", 0.0474, 0.266, 0.3544], ["F", "4a", 0.106, 0.2574, 0.936], ["F", "4a", 0.1248, 0.0549, 0.2156], ["F", "4a", 0.2379, 0.2492, 0.5978], ["F", "4a", 0.2871, 0.224, 0.2686], ["F", "4a", 0.2884, 0.2125, -0.0019], ["F", "4a", 0.3832, 0.2321, 0.8391], ["F", "4a", 0.3878, 0.2401, 0.5776], ["F", "4a", 0.429, 0.2309, 0.242]], "relaxed_in": "r²SCAN+rVV10", "starting_structure": "a guess, made by putting other elements into another crystal's structure, and relaxing or resizing it with learned potentials"}, "values": {"refractive_index_at_long_wavelengths": 1.55, "electronic_permittivity": 2.41, "refractive_index_at_589_nm": 1.57, "refractive_index_at_589_nm_by_polarisation": {"along a": 1.55, "along b": 1.58, "perpendicular to the ab plane": 1.58}, "birefringence_at_long_wavelengths": 0.03, "birefringence_at_589_nm": 0.034, "abbe_number": 48, "onset_of_direct_absorption_at_1_per_μm_eV": 5.26, "onset_above_band_gap_eV": 0.38, "onset_of_direct_absorption_at_10_per_μm_eV": 5.3, "direct_absorption_at_589_nm_per_μm": 0, "efficiency_of_an_ideal_solar_cell_0.5_μm_thick_by_direct_absorption_percent": 0.0}, "ground_state": {"method": "r²SCAN+rVV10", "program": "dft", "energy_above_hull_meV_per_atom": 9, "magnetic_order": "none"}, "notes_on_the_results": {"notes": ["Every transition is moved up by 0.95 eV, which makes the least direct gap 5.11 eV, as in HSE06. The band gap in HSE06 is 4.87 eV, and without phonons nothing is absorbed between the two.", "The transition across r²SCAN+rVV10's least direct gap, at the zone-boundary point k = (1, 0, 0), is forbidden or nearly so: its Kane energy 2|p|²/m is under 0.01 eV. The first transition at that point whose mean Kane energy is 1 eV or more lies 2.79 eV higher.", "The polarisations' onsets lie close together: their spread, from where one reaches 1 per μm to where all do, is 0.03 eV.", "Up to 12 eV, the mean ε₂, smoothed, has peaks of 1.5 at 5.4 eV, 2.0 at 6.7 eV, 3.7 at 8.4 eV and 2.9 at 11.3 eV."]}, "run_times": {"this_property": ["HSE06 single point with band energies (26 atoms, 16 k-points, bands at 3 k-points): 39 s on 16 vCPUs (AMD EPYC).", "r²SCAN+rVV10 single point with independent-particle optics, 2 runs (26 atoms, 48 k-points): 34 s (1 k-point for the optics, 56 empty bands) and 3.5 min (90 empty bands) on 16 vCPUs (AMD EPYC).", "Together these used 75 vCPU-minutes."]}}